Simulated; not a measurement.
{"formula": "V3Fe2Ru2", "space_group": "R-3m", "property": "relaxed structure and formation energy", "method": {"name": "r²SCAN", "program": "dft", "known_error": "On magnetic metals in our tests, it missed measured formation enthalpies by 0.08 eV per atom and volumes by 2% on average. Its competing phases and elements may have used any of our builds. Put on one zero, their energies agreed within 0.13 meV per atom in nine of ten, but about one magnetic run in fifty ended in another state."}, "notes": ["A learned potential took the relaxation's first steps, and DFT finished it. No distortion of lower symmetry was looked for, except any that an order of spins or orbitals brings, so the crystal may be unstable against one.", "The hull is built from a list of measured and predicted phases of these elements, in the same method. Most of those were relaxed by a learned potential and then loosely by DFT, which in a few left the potential's cell as it was.", "In our tests the cohesive energies of 22 transition metals missed by 0.4 eV per atom on average, and a compound carries its elements' errors in proportion.", "The states at the Fermi level are averaged over about 0.1 eV.", "A label such as V1 counts that element's sites, in the structure's order.", "The formation energy is relative to bcc V, ferromagnetic bcc Fe and hcp Ru.", "Our list of phases has no other structure of this formula, so none was compared.", "r²SCAN puts the magnetic metals Cr, Fe and Co too low in energy beside many of their compounds, so one that has been made can seem unstable, most of all where that element is among its competing phases. In our tests, the formation energies of CoSb, Co₂P, Zr₂Co, HfCo₂, FeGe, FeSi and Cr₃Si lay about 0.1 to 0.2 eV per atom above measured ones, but those of Pt's alloys with Cr or Fe (CrPt₃, FePt, FePt₃ and Fe₃Pt) lay about as far below.", "r²SCAN can give a metal moments that are too large, or that the real one lacks, and can choose the wrong order."], "structure": {"cell": {"a": 4.161, "c": 18.137}, "sites": [["V", "3a", 0, 0, 0], ["V", "6c", 0, 0, 0.4306], ["Fe", "6c", 0, 0, 0.1421], ["Ru", "6c", 0, 0, 0.2867]], "relaxed_in": "r²SCAN", "before_relaxation": {"source": "a calculated one from the Alexandria database", "space_group": "R-3m", "cell": {"a": 4.168, "c": 18.062}, "sites": [["V", "3a", 0, 0, 0], ["V", "6c", 0, 0, 0.4327], ["Fe", "6c", 0, 0, 0.1403], ["Ru", "6c", 0, 0, 0.2866]]}}, "values": {"formation_energy_eV_per_atom": -0.176, "energy_above_hull_meV_per_atom": 87, "cohesive_energy_eV_per_atom": 5.31, "band_gap_eV": 0.0, "states_at_fermi_level_per_eV_per_atom": 0.95, "unenhanced_sommerfeld_coefficient_mJ_per_K2_per_mol_of_atoms": 2.25, "density_g_per_cm3": 8.55, "volume_Å3_per_atom": 12.95, "magnetic_order": "ferrimagnetic", "kind_of_order_is_decided_in_this_method": true, "net_moment_μB_per_formula_unit": 2.96, "dimensions_of_bonding": 3, "is_polar": false, "nearest_neighbours_Å": {"V–V": 2.52, "V–Fe": 2.54, "V–Ru": 2.55}, "neighbours": {"V1": "6 Ru at 2.55 Å, 2 Fe at 2.58 Å and 6 V at 2.98 Å", "V2": "4 V (1 at 2.52 and 3 at 2.98 Å), 6 Fe (3 at 2.54 and 3 at 2.95 Å) and 4 Ru (3 at 2.57 and 1 at 2.61 Å)", "Fe": "7 V (3 at 2.54, 1 at 2.58 and 3 at 2.95 Å), 3 Fe at 2.56 Å and 4 Ru (1 at 2.62 and 3 at 2.96 Å)", "Ru": "7 V (3 at 2.55, 3 at 2.57 and 1 at 2.61 Å), 4 Fe (1 at 2.62 and 3 at 2.96 Å) and 3 Ru at 2.94 Å"}, "lowest_mixture_of_other_formulas": [{"formula": "V5Ru3", "space_group": "Cmmm", "share_of_atoms": 0.571, "formation_energy_eV_per_atom": -0.367, "structure_is_from": "Alexandria"}, {"formula": "VFe7", "space_group": "I4/mmm", "share_of_atoms": 0.286, "formation_energy_eV_per_atom": -0.08, "structure_is_from": "our own calculations"}, {"formula": "VFeRu2", "space_group": "Fm-3m", "share_of_atoms": 0.143, "formation_energy_eV_per_atom": -0.219, "structure_is_from": "the Materials Project"}], "energy_above_that_mixture_meV_per_atom": 87}, "run_times": {"relaxation_and_ground_state": ["The learned potential PET-OMat, first guess at the structure, which DFT may not use (7 atoms): 6 s on 4 vCPUs (AMD EPYC).", "r²SCAN single point (7 atoms, 108 k-points, spin-polarised): 25 s on 4 vCPUs (Intel Xeon).", "r²SCAN relaxation, 6 runs (spin-polarised): from 14 s (7 atoms, 450 k-points, 6 steps) to 2.2 min (28 atoms, 169 k-points, 5 steps) on 16 vCPUs (Intel Xeon), summing to 4.2 min.", "r²SCAN relaxation (7 atoms, 450 k-points, 10 steps): 25 s on 4 vCPUs (Intel Xeon).", "r²SCAN single point, 7 runs (light settings): from 4 s (7 atoms, 392 k-points) to 29 s (14 atoms, 196 k-points, spin-polarised) on 4 vCPUs (Intel Xeon), summing to 1.7 min.", "r²SCAN single point, 9 runs (spin-polarised): from 13 s (14 atoms, 196 k-points, light settings) to 53 s (28 atoms, 400 k-points) on 16 vCPUs (Intel Xeon), summing to 3.1 min.", "r²SCAN single point with band energies (7 atoms, 1,600 k-points, bands at 264 k-points, spin-polarised): 47 s on 16 vCPUs (Intel Xeon).", "Together these used 2.3 vCPU-hours."]}}